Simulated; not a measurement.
{"formula": "Sr4MgRe2O12", "space_group": "R-3m", "property": "large polarons", "method": {"name": "r²SCAN, by Fröhlich's model and Feynman's solution of it, from the band masses, the Born charges and the vibrations at Γ", "program": "dft", "known_error": "In our tests on six simple semiconductors and halides, the electrons' coupling lay within 20% of the value that follows from measurements in five (listed by Devreese, arXiv:cond-mat/0004497) and was half of it in CuCl (whose measured phonon we took from memory), and holes, edges of d or f bands and compounds of Pb, Bi or Po weren't tested."}, "notes": ["Spin–orbit coupling is left out. Where an edge is made of the levels of Re, other than s levels, it can change that carrier's mass severalfold, and the other values change with the mass.", "Masses are in electron masses, at the polar phonons' energy from each band edge, and α is the Fröhlich coupling. The model leaves out short-range forces, which can trap a carrier whatever its α.", "Here k is in the reciprocal vectors of the cell that is given.", "The remaining notes are on the crystal's structure and ground state.", "The gap in r²SCAN is typically 20 to 30% too narrow, by our tests."], "caution": "Some of these results are doubtful; see the notes after them.", "values": {"electron_frohlich_coupling": null, "electron_polaron_binding_meV": null, "electron_polaron_mass_m_e": null, "hole_frohlich_coupling": null, "hole_polaron_binding_meV": null, "hole_polaron_mass_m_e": null, "mean_longitudinal_polar_phonon_meV": null}, "structure": {"cell": {"a": 5.534, "c": 26.797}, "sites": [["Sr", "6c", 0, 0, 0.1324], ["Sr", "6c", 0, 0, 0.2915], ["Mg", "3a", 0, 0, 0], ["Re", "6c", 0, 0, 0.4206], ["O", "18h", 0.1591, 0.8409, 0.623], ["O", "18h", 0.1622, 0.8378, 0.4563]], "relaxed_in": "r²SCAN", "starting_structure": "a calculated one from the Materials Cloud three-dimensional crystals database, as copied in the data set Massive Atomic Diversity"}, "ground_state": {"method": "r²SCAN", "program": "dft", "energy_above_hull_meV_per_atom": 0, "magnetic_order": "none"}, "notes_on_the_results": {"notes": ["A vibration at Γ is imaginary, at 95i cm⁻¹, so the crystal would distort. That vibration's kinetic energy is 100% O.", "ε∞ is 4.52. What follows is for the undistorted crystal, and leaves out any vibration that stays imaginary with the long wave's own field. By the others, 1/ε∞ − 1/ε₀, as a mean over directions, is 0.182. The longitudinal polar modes that screen most lie between 21 and 99 meV. One mean stands for them only roughly. Of all this, only ε∞ counts as a value.", "Electrons, at a point near k = (0.42, 0, 1.24): the conductivity mass is 1.4, and α uses ⟨√m⟩² = 1.7. Summed over the polar modes, α is 3.78, and with a mean phonon of 57 meV the length √(ħ/2mω) is 6.3 Å. The polaron is bound by 228 meV, and its mass is 4.2. With the band's anisotropy, the coupling is taken to add to the polaron's mass as α = 4.42 would in a round band. By direction and band, the masses run from about 0.78 to 4.6 or more, so one mass stands for them only roughly. Another valley at Γ, 0.12 eV further from the gap, is left out. None of these numbers for the electrons counts as a value, since the crystal would distort.", "Holes, at Γ: the conductivity mass is 1.6, and α uses ⟨√m⟩² = 1.9. Summed over the polar modes, α is 4.01, and with a mean phonon of 57 meV the length √(ħ/2mω) is 6.0 Å. The polaron is bound by 242 meV, and its mass is 4.4. By direction and band, the masses run from about 1.4 to 4.9 or more, so one mass stands for them only roughly. So heavy a carrier, with so short a length, may really be a small polaron, which this model doesn't describe. At 0.40 Å⁻¹ from this edge the band is still within 0.04 eV of it, where even the heaviest fitted mass would put it 0.12 eV away. So the band is flatter along that way than the model takes it to be, or has another valley there, and these carriers' values are rough. None of these numbers for the holes counts as a value, since the crystal would distort, and since their band is so far from a parabola that the fitted conductivity mass may be far too light."]}, "run_times": {"this_property": ["r²SCAN DFPT Γ-point phonons, permittivity and Born charges with their ground state (19 atoms, 64 k-points, further k-points of its own for the field's response): 39 s on 16 vCPUs (AMD EPYC).", "r²SCAN single point with band energies, 2 runs (19 atoms, 49 k-points): 7 s (bands at 56 k-points) and 17 s (bands at 197 k-points) on 16 vCPUs (AMD EPYC).", "r²SCAN single point with band energies, 2 runs (19 atoms, 49 k-points, bands at 3 k-points): 7 s each on 4 vCPUs (AMD EPYC).", "Together these used 18 vCPU-minutes."]}}